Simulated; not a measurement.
{"step": "cyclo[CH2CH2CH2CH2CH2CH2CHCH]* → cyclo[CH2CH2CH2CHCH2CH2CHCH]* + H*", "face": "Ir(211)", "about": "Part of a network of reactions for the thermal atomic layer deposition of Ir on itself. The slab was cut from the crystal at rev-vdW-DF2's lattice (a = 3.859 Å), and is 8.5 Å thick, with its lowest 50% of atoms held. It has (111) terraces three atoms wide, between (100) steps. In rev-vdW-DF2's tests of this slab with Cl, CO and an adatom, a finer k-mesh than the energies' moved an energy of adsorption by up to 0.008 eV (0.4%), a wider cell (where the site was the same) by 0.009 eV (0.5%), and more held layers by 0.02 eV (1.2%), where the percentages are of those energies' mean size.", "method": "Plane-wave PAW DFT in our DFT code. rev-vdW-DF2 made the structures and vibrations, from starts that learned potentials proposed, and r²SCAN+rVV10, optB88-vdW and RPBE are single points on those structures. optB88-vdW is close kin to rev-vdW-DF2, so their agreement shows little, and RPBE has no dispersion, so it binds large fragments too weakly. A star marks what is adsorbed. Each fragment is alone in its cell on a clean face, where a film that grows is crowded and rough. Energies are electronic, with no zero-point energy unless they say so. The slab is Ir72, with its lowest 36 atoms held, in a cell of 1.09 nm² by 27.5 Å, with a dipole correction. Its k-mesh is 2×2 shifted for structures and 3×3 shifted for energies, which are extrapolated from a Gaussian smearing of 0.2 eV. Each energy had a search for lower electronic states. rev-vdW-DF2's also tested for a magnet, and the other methods have spin only where it found one. Wavenumbers are with the slab held still, so by the reduced mass the stretch of a bond to one of its atoms is too low, by up to about half where that atom is much the lighter. Reactants and products are each at their lowest found, and apart, from runs that aren't among those timed here. Free molecules and solids were relaxed in rev-vdW-DF2 too, in cells and meshes of their own, and each method has one cutoff for them and the slab. Atoms count as bonded within 1.22 times the sum of their covalent radii plus 0.1 Å, and hollows of different stacking aren't told apart.", "search": "The learned potential PET-MAD began 18 scans and 40 guesses with the bonds half made, and refined the lowest, which it also tried at 24 other places. Another learned potential climbed from 32 copies of the lowest tops. DFT tried 4 of the lowest paths, and a lower one may exist. Moves between sites and conformers are taken to be faster than the step. One calculator jumped between all these structures, which is the likely cause of any warning on its trajectory's energy.", "known_errors": ["Against 15 barriers of small molecules on Ru, Rh, Ir and NiAl, derived from measurements (three are those of functionals that match molecular beams, one of them RPBE), the mean absolute error was 0.41 eV (46% of the mean size) in rev-vdW-DF2, 0.50 (55%) in r²SCAN+rVV10, 0.35 (39%) in optB88-vdW and 0.16 (18%) in RPBE. On average rev-vdW-DF2 put the 7 from the gas 0.56 eV (77%) too low, the 5 splittings on the surface 0.29 eV (31%) too low and the 3 recombinations 0.28 eV (22%) too high. In rev-vdW-DF2, 29 differences between them of over 0.2 eV (0.87 on average) were 58% off, and 86% had the right sign. So rev-vdW-DF2 missed our pass mark (0.2 eV and 25%, with differences under 50% off and 85% right in sign). RPBE met it. Trends between faces are barely tested. No measured case had a halogen, a precursor or a large ligand, or was on Mo or a silicide.", "A random 162 steps were searched again on PET-MAD alone, about three times as hard and from another seed. In rev-vdW-DF2 its top was over 0.1 eV lower (about 14% of a typical barrier) in 24, and that much higher in 11. Only 10 of the lower ones were converged saddles that lead to the products, and those were at most 0.5 eV lower.", "As a test of the program alone, VASP made r²SCAN+rVV10 single points on the same structures for 1099 steps of smaller fragments without spin. Its barriers differed from our DFT code's by a mean 0.004 eV (0.6% of their mean size), and by at most 0.03."], "outcome": "The top is a saddle that was converged on DFT's forces, with a negative curvature along its mode. DFT relaxations from its two sides gave the structures before and after it. Those could stop at 0.05 eV/Å, so either may be a shelf and no true minimum.", "top_above_the_reactants_eV": {"rev-vdW-DF2": 0.61, "r²SCAN+rVV10": 0.54, "optB88-vdW": 0.71, "RPBE": 1.13, "range": "0.59 eV, 79% of their mean size (0.17 eV without RPBE)"}, "top_above_the_free_molecule_eV": {"rev-vdW-DF2": -1.77, "r²SCAN+rVV10": -2.27, "optB88-vdW": -1.62, "RPBE": 0.01, "range": "2.28 eV, 161% of their mean size (0.65 eV without RPBE)", "signs": "too near zero to tell"}, "reaction_energy_eV": {"rev-vdW-DF2": -0.34, "r²SCAN+rVV10": -0.49, "optB88-vdW": -0.26, "RPBE": 0.26, "range": "0.75 eV, 222% of their mean size (0.23 eV without RPBE)", "signs": "differ, but only by RPBE's"}, "rates": {"about": "By transition-state theory, at kT/h over the highest in free energy of the top and the two sides, with no tunnelling, diffusion or count of equivalent paths. Where two fragments meet, a constant is per site, and is to be multiplied by both coverages. The adsorbate's atoms vibrate harmonically on a rigid slab, with imaginary modes and those under 50 cm⁻¹ raised to that, which understates the entropy of what is loosely bound.", "°C": [200, 300, 400], "forward": {"rev-vdW-DF2_zero_point_change_to_the_top_eV": -0.18, "rev-vdW-DF2_prefactor_over_the_top_at_300_°C_per_s": "3.4e+12", "log10_rate_constant_per_s": {"rev-vdW-DF2": [7.8, 8.7, 9.3], "r²SCAN+rVV10": [8.6, 9.3, 9.8], "optB88-vdW": [6.7, 7.8, 8.6], "RPBE": [2.3, 4.1, 5.4], "range": [6.3, 5.2, 4.4], "range_without_RPBE": [1.9, 1.5, 1.2]}}, "backward": {"rev-vdW-DF2_zero_point_change_to_the_top_eV": 0.0, "rev-vdW-DF2_prefactor_over_the_top_at_300_°C_per_s": "1.4e+13", "log10_rate_constant_per_s": {"rev-vdW-DF2": [2.9, 4.7, 6.0], "r²SCAN+rVV10": [2.1, 4.0, 5.4], "optB88-vdW": [2.7, 4.5, 5.8], "RPBE": [3.8, 5.5, 6.6], "range": [1.7, 1.5, 1.2], "range_without_RPBE": [0.8, 0.7, 0.6]}}, "from_the_gas": {"about": "Of an ideal gas that is trapped at every collision, and then either leaves or takes this step, on 15 sites a nm².", "collisions_per_site_and_s_at_10_Pa": [7700.0, 7000.0, 6400.0], "log10_chance_per_collision": {"rev-vdW-DF2": [0.0, 0.0, 0.0], "r²SCAN+rVV10": [0.0, 0.0, 0.0], "optB88-vdW": [0.0, 0.0, 0.0], "RPBE": [-4.1, -4.3, -4.4], "range": [4.1, 4.3, 4.4], "range_without_RPBE": [0.0, 0.0, 0.0]}}}, "in_rev-vdW-DF2": {"apart": {"cyclo[CH2CH2CH2CH2CH2CH2CHCH]*": "C to 2 Ir; H to 1 Ir; C to 1 Ir", "cyclo[CH2CH2CH2CHCH2CH2CHCH]*": "C to 1 Ir (×3); H to 1 Ir", "H*": "H to 2 Ir"}, "along_the_path": {"before": {"eV_against_the_top_on_the_structures_mesh": -0.56, "parting_C11–H12_Å": 1.1, "bonded": "C to 2 Ir; H to 1 Ir; C to 1 Ir"}, "top": {"eV_against_the_top_on_the_structures_mesh": 0.0, "parting_C11–H12_Å": 1.49, "bonded": "C to 1 Ir (×3); H to 1 Ir; H to 2 Ir"}, "after": {"eV_against_the_top_on_the_structures_mesh": -0.34, "parting_C11–H12_Å": 2.42, "bonded": "C to 1 Ir (×3); H to 2 Ir"}}, "at_the_top": {"bonds_to_the_slab_Å": {"C1–Ir(s)": [2.15], "H2–Ir(s)": [1.94], "C3–Ir(s)": [2.16], "C11–Ir(s)": [2.32], "H12–Ir(s)": [1.75, 1.89]}, "own_bonds_Å": {"C1–H2": 1.17, "C1–C3": 1.45, "C3–C5": 1.52, "C5–C8": 1.56, "C8–C11": 1.52, "C11–C14": 1.54, "C14–C17": 1.54, "C1–C20": 1.52, "C17–C20": 1.53}, "bader_charge_e": -0.02, "bader_charges_e": {"C1": -0.15, "C3": -0.08, "C5": 0.04, "C8": 0.05, "C11": -0.13, "C14": 0.03, "C17": 0.05, "C20": 0.05}, "work_function_eV": {"clean": 5.53, "with_it": 4.3}, "d_band_centre_of_the_bonded_atoms_when_clean_eV": -1.9, "largest_move_of_a_slab_atom_Å": 0.1, "wavenumbers_cm-1": "558i 56 67 84 107 172 197 224 275 300 334 372 410 437 513 628 675 685 737 762 781 788 830 869 903 932 957 964 1016 1042 1047 1105 1138 1148 1198 1219 1231 1235 1256 1268 1302 1315 1327 1333 1343 1345 1393 1404 1410 1419 1426 1441 1555 2203 2888 2888 2895 2906 2912 2920 2937 2944 2948 2961 2975 2980", "structure_Å": "C1 0.00 0.00 1.88; H2 0.71 -0.93 1.88; C3 -1.36 -0.44 2.10; H4 -1.46 -1.53 2.02; C5 -2.46 0.06 3.03; H6 -2.17 -0.27 4.04; H7 -3.34 -0.56 2.76; C8 -2.96 1.53 3.13; H9 -2.76 1.91 4.15; H10 -4.06 1.51 3.03; C11 -2.43 2.58 2.17; H12 -1.87 1.76 1.06; H13 -3.12 3.44 2.12; C14 -1.03 3.14 2.51; H15 -1.21 4.02 3.15; H16 -0.54 3.53 1.59; C17 -0.05 2.22 3.26; H18 0.70 2.89 3.72; H19 -0.57 1.74 4.11; C20 0.75 1.18 2.48; H21 1.33 1.67 1.68; H22 1.50 0.76 3.17; Ir(s) -1.14 0.31 0.09; Ir(s) 1.02 -1.37 0.02; Ir(s) -3.26 2.11 0.06"}}, "notes": ["No barrier was sought between the gas and its adsorbed state."], "run_times": ["a search for a fragment's poses with the learned potential PET-MAD (94 atoms): 735 s on 16 vCPUs (AMD EPYC).", "a search for a step's saddles with the learned potential PET-MAD (94 atoms): 965 s on 16 vCPUs (Intel Xeon).", "rev-vdW-DF2 search for a saddle and its ends in our DFT code, with the learned potential PET-MAD choosing the steps, 2 runs (94 atoms): 626 to 1,000 s each on 16 vCPUs (AMD EPYC).", "rev-vdW-DF2 relaxation of a slab in our DFT code (72 atoms): 37 s on 16 vCPUs (AMD EPYC).", "rev-vdW-DF2 single point on a slab in our DFT code, with a search for lower electronic states, 3 runs (72 to 94 atoms): 43 to 792 s each on 16 vCPUs (AMD EPYC, Intel Xeon).", "r²SCAN+rVV10 single point on a slab in our DFT code, with a search for lower electronic states, 2 runs (72 to 94 atoms): 302 to 310 s each on 16 vCPUs (AMD EPYC, Intel Xeon).", "optB88-vdW single point on a slab in our DFT code, with a search for lower electronic states, 2 runs (72 to 94 atoms): 76 to 106 s each on 16 vCPUs (AMD EPYC, Intel Xeon).", "RPBE single point on a slab in our DFT code, with a search for lower electronic states, 2 runs (72 to 94 atoms): 53 to 87 s each on 16 vCPUs (AMD EPYC, Intel Xeon).", "searches for saddles and their ends with a learned potential, and not DFT (94 atoms): 19 s on one shared H100.", "rev-vdW-DF2 force constants of an adsorbate by finite differences in our DFT code, 4 runs (94 atoms): 617 to 758 s each on 16 vCPUs (AMD EPYC)."]}